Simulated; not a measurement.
{"formula": "Pd8AgGa2", "space_group": "C2/m", "property": "relaxed structure and formation energy", "method": {"name": "r²SCAN", "program": "dft", "known_error": "On alloys and other crystals with few anions or none in our tests, it missed measured formation enthalpies by 0.05 eV per atom and volumes by 1.5% on average. Its competing phases and elements may have used any of our builds. Put on one zero, their energies agreed within 0.13 meV per atom in nine of ten, but about one magnetic run in fifty ended in another state."}, "notes": ["A learned potential took the relaxation's first steps, and DFT finished it. No distortion of lower symmetry was looked for, except any that an order of spins or orbitals brings, so the crystal may be unstable against one.", "The hull is built from a list of measured and predicted phases of these elements, in the same method. Most of those were relaxed by a learned potential and then loosely by DFT, which in a few left the potential's cell as it was.", "In our tests the cohesive energies of 22 transition metals missed by 0.4 eV per atom on average, and a compound carries its elements' errors in proportion.", "The states at the Fermi level are averaged over about 0.1 eV.", "A label such as Pd1 counts that element's sites, in the structure's order.", "The formation energy is relative to fcc Pd (ferromagnetic in r²SCAN, unlike the real metal; the moments lower that metal by about 10 meV per Pd atom), fcc Ag and α-Ga.", "Our list of phases has no other structure of this formula, so none was compared."], "structure": {"cell": {"a": 17.477, "b": 2.869, "c": 6.873, "beta": 104.61}, "sites": [["Pd", "4i", 0.0947, 0, 0.7246], ["Pd", "4i", 0.1801, 0, 0.4394], ["Pd", "4i", 0.3425, 0, 0.922], ["Pd", "4i", 0.4552, 0, 0.6394], ["Ag", "2a", 0, 0, 0], ["Ga", "4i", 0.2816, 0, 0.2302]], "relaxed_in": "r²SCAN", "before_relaxation": {"source": "a calculated one from the Alexandria database", "space_group": "C2/m", "cell": {"a": 17.599, "b": 2.912, "c": 6.928, "beta": 104.9}, "sites": [["Pd", "4i", 0.0947, 0, 0.7245], ["Pd", "4i", 0.1802, 0, 0.4403], ["Pd", "4i", 0.3436, 0, 0.9211], ["Pd", "4i", 0.4549, 0, 0.6384], ["Ag", "2a", 0, 0, 0], ["Ga", "4i", 0.2814, 0, 0.2278]]}}, "values": {"formation_energy_eV_per_atom": -0.326, "energy_above_hull_meV_per_atom": 60, "cohesive_energy_eV_per_atom": 4.08, "band_gap_eV": 0.0, "states_at_fermi_level_per_eV_per_atom": 0.43, "unenhanced_sommerfeld_coefficient_mJ_per_K2_per_mol_of_atoms": 1.0, "density_g_per_cm3": 10.94, "volume_Å3_per_atom": 15.16, "magnetic_order": "none", "dimensions_of_bonding": 3, "is_polar": false, "nearest_neighbours_Å": {"Pd–Ga": 2.55, "Pd–Pd": 2.7, "Pd–Ag": 2.8}, "neighbours": {"Pd1": "2 Ga at 2.55 Å, 9 Pd at 2.75 to 2.87 Å and 1 Ag at 2.81 Å [cuboctahedron]", "Pd2": "3 Ga (1 at 2.55 and 2 at 2.63 Å) and 9 Pd at 2.70 to 2.87 Å [cuboctahedron]", "Pd3": "3 Ga (2 at 2.59 and 1 at 2.60 Å), 7 Pd at 2.80 to 3.10 Å and 2 Ag at 3.03 Å [cuboctahedron]", "Pd4": "10 Pd at 2.70 to 3.10 Å and 2 Ag at 2.80 Å [cuboctahedron]", "Ag": "10 Pd (4 at 2.80, 2 at 2.81 and 4 at 3.03 Å) and 2 Ag at 2.87 Å [cuboctahedron]", "Ga": "8 Pd at 2.55 to 2.63 Å and 2 Ga at 2.87 Å"}, "lowest_mixture_of_other_formulas": [{"formula": "Pd13Ga5", "space_group": "C2/m", "share_of_atoms": 0.409, "formation_energy_eV_per_atom": -0.558, "structure_is_from": "the Materials Project"}, {"formula": "Pd5Ga", "space_group": "Pnma", "share_of_atoms": 0.409, "formation_energy_eV_per_atom": -0.351, "structure_is_by_analogy": true}, {"formula": "PdAg", "space_group": "R-3m", "share_of_atoms": 0.182, "formation_energy_eV_per_atom": -0.076, "structure_is_from": "the Materials Project"}], "energy_above_that_mixture_meV_per_atom": 60}, "notes_on_the_results": {"notes": ["No lower state came from starting with parallel spins."]}, "run_times": {"relaxation_and_ground_state": ["The learned potential PET-MAD, first guess at the structure, which DFT may not use (11 atoms): 16 s on 4 vCPUs (AMD EPYC).", "r²SCAN single point, 2 runs (11 atoms): 16 s (192 k-points, light settings) and 25 s (60 k-points, spin-polarised) on 4 vCPUs (Intel Xeon).", "r²SCAN single point, 3 runs (11 atoms): from 13 s (192 k-points, spin-polarised, light settings) to 17 s (560 k-points) on 16 vCPUs (Intel Xeon), summing to 46 s.", "r²SCAN relaxation (11 atoms, 225 k-points, 6 steps): 16 s on 16 vCPUs (Intel Xeon).", "r²SCAN single point with band energies (11 atoms, 320 k-points, bands at 404 k-points): 34 s on 16 vCPUs (Intel Xeon).", "Together these used 29 vCPU-minutes."]}}